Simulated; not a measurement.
{"formula": "Cs3ZnH5", "space_group": "I4/mcm", "property": "lattice thermal conductivity", "of": {"temperature_K": 300}, "method": {"name": "the phonons' Boltzmann equation with three-phonon, four-phonon and isotope scattering, and wave-like tunnelling between branches, on forces from r²SCAN", "program": "The DFT code, phono3py 4.13 and FourPhonon 1.3, with our own scripts for the force constants", "known_error": "In our tests near 300 K, some in PBEsol, crystals that were too anharmonic for this method or had imaginary modes came out at 0.3 to 4 times the measured value."}, "notes": ["The crystal is taken as perfectly ordered, and any mixing of its elements on one kind of site, as in a solid solution, would usually lower the conductivity, and greatly if their masses differ widely.", "An element's sites are numbered in the order in which the structure lists them.", "Wavevectors q are in the reciprocal axes of the conventional cell.", "The remaining notes are on the crystal's structure and ground state.", "The gap in r²SCAN is typically 20 to 30% too narrow, by our tests."], "caution": "Some of these results are doubtful; see the notes after them.", "structure": {"cell": {"a": 8.246, "c": 12.206}, "sites": [["Cs", "4a", 0, 0, 0.25], ["Cs", "8h", 0.1781, 0.6781, 0], ["Zn", "4b", 0, 0.5, 0.25], ["H", "4c", 0, 0, 0], ["H", "16l", 0.1149, 0.6149, 0.3297]], "relaxed_in": "r²SCAN", "starting_structure": "a calculated one from the Materials Project"}, "values": {"conductivity_W_per_m_K": null}, "ground_state": {"method": "r²SCAN", "program": "dft", "energy_above_hull_meV_per_atom": 0, "magnetic_order": "none"}, "notes_on_the_results": {"notes": ["The conductivity isn't settled, since in displacements as large as thermal motion's at 300 K the cubic forces are 30.2% of the harmonic ones, and we trust force constants of the lattice at rest only up to 30%. The fitted force constants give no imaginary phonon.", "Its phonons' widths are on average 19.2% of their frequencies, counting none as over 100%, where we trust this perturbation theory only up to 8%. Without four-phonon scattering, whose calculated rates are unsure once they are so high, the mean width would be 9.0%. The solution itself came to 0.49 W/(m K), as a mean over directions. That and the figures below may be far off, and count as no values. In our tests, crystals that were too anharmonic mostly came out at 0.4 to 0.9 times their measured conductivities, but CuI at 4 times. The force constants were fitted to the forces in 66 randomly displaced supercells, with Born charges found by perturbation theory with r²SCAN.", "By direction, the solution came to 0.46 W/(m K) in the plane of a and b, and 0.57 along c.", "The heat capacity is 1.22 MJ/(m³ K). In displacements as large as classical thermal motion's, the cubic forces are 30% of the harmonic ones. The strongest bonds set that figure, which says little of a loosely held atom. Over all the modes, most of which carry little heat, the phonons' widths are on average 19.2% of their frequencies, and would be 9.0% without four-phonon scattering. Four-phonon collisions make 31% of the scattering of those that carry the heat.", "Half of the heat is carried by phonons below 31 cm⁻¹, and nine tenths below 92, in a spectrum that reaches 1517 and whose widest gap runs from 740 to 1413. Half is carried by free paths of over 3.4 nm, in modes that hold 1.5% of the heat capacity. Half is carried by phonons that are faster than 1.3 km/s, and half by those that live longer than 3.4 ps. These medians follow whichever modes still carry the heat, so more scattering can raise them.", "By frequency, in steps of 100 cm⁻¹ from zero, the shares of the heat are 91, 2, 0, 1, 0 and 3%, with 3% above 600. By branch, counted from the lowest at each wavevector, the first 6 carry 17, 21, 6, 4, 16 and 2%, and the other 48 together 35%.", "These are the 8 modes with the largest shares of the heat on this mesh of 490 wavevectors, each with its number of equivalent wavevectors, its frequency, speed and lifetime, and their joint share: branch 2 at q = (1/7, 0, 0), ×4, 9 cm⁻¹, 1.6 km/s, 28 ps, 5.0%; branch 5 at q = (2/7, 1/7, 1/5), ×16, 34 cm⁻¹, 1.9 km/s, 5.2 ps, 3.4%; branch 2 at q = (1/7, 0, 1/5), ×8, 13 cm⁻¹, 1.5 km/s, 13 ps, 3.3%; branch 1 at q = (1/7, 0, 1/5), ×8, 12 cm⁻¹, 1.4 km/s, 12 ps, 2.5%; branch 1 at q = (1/7, 0, 0), ×4, 9 cm⁻¹, 1.5 km/s, 15 ps, 2.5%; branch 5 at q = (1/7, 1/7, 1/5), ×8, 26 cm⁻¹, 2.4 km/s, 4.2 ps, 2.5%; branch 5 at q = (1/7, 0, 2/5), ×8, 33 cm⁻¹, 2.3 km/s, 4.1 ps, 2.0%; branch 5 at q = (1/7, 1/7, 2/5), ×8, 35 cm⁻¹, 2.1 km/s, 4.7 ps, 1.8%. The modes nearest Γ also stand for the longer waves that the mesh misses, so their shares, and those of the lowest frequencies, depend on the mesh. The four-phonon rates are sampled at random, so the lifetime and share of a mode that is scattered mostly that way can be far off.", "It would be 33% higher without four-phonon scattering, the same with one isotope of each element, and the same by relaxation times. Tunnelling between modes gives 54% of it, or 0.27 W/(m K), which is left out of the shares of the heat above. Our own correction for the longest sound waves, which phono3py's mesh samples poorly, gives 5% of the conductivity. In grains of 100 nm, whose walls scatter every phonon, it is 0.47 W/(m K), or 96% as much. Of the heat in those grains, tunnelling aside, half is carried below 31 cm⁻¹ and nine tenths below 96, and the lowest three branches carry 41%. With the bulk crystal's tunnelling, the conductivity within such a grain is 0.44 W/(m K) along a, 0.44 along b and 0.54 along c. Tunnelling isn't calculated again for the mean values without four-phonon scattering, with one isotope of each element and in grains, but is held at 0.27 W/(m K).", "By the fitted force constants, the lowest optical mode at Γ is 18 cm⁻¹, with 93% of its kinetic energy on Cs (52% on Cs2 and 41% on Cs1); and the lowest mode of the waves that double the cell, at q = (1/2, 0, 1/2), is 26 cm⁻¹, with 92% of its kinetic energy on Cs (47% on Cs1 and 46% on Cs2). Under 40 cm⁻¹ the fit can be off by tens of cm⁻¹, and can hide a weak instability.", "At 300 K its phonons are strongly damped. Heat then also shifts their frequencies, which is left out, and can change the value by a third or more. The widths and the four-phonon share may be too high, and the conductivity too low, since the crystal has stiff bonds, with phonons up to 1517 cm⁻¹, and where such bonds swing, as in a molecular ion, this method can overstate four-phonon scattering. Hydrogen's zero-point motion is large, and its effect on the force constants is left out. In our test, r²SCAN gave LiH 1.5 times its measured conductivity, and NaH 3 times a pressed pellet's.", "A separate calculation of its harmonic spectrum, by frozen waves, found no imaginary mode at its own wavevectors."]}, "run_times": {"this_property": ["Drawing of randomly displaced supercells: 2 s on 4 vCPUs (Intel Xeon).", "r²SCAN single point, 70 runs: from 6 s (54 atoms, 4 k-points) to 37 s (90 atoms, 12 k-points) on 16 vCPUs (AMD EPYC), summing to 17 min.", "r²SCAN DFPT permittivity and Born charges with their ground state (18 atoms, 3×3×3 k-mesh, further k-points of its own for the field's response): 13 s on 16 vCPUs (AMD EPYC).", "phono3py and FourPhonon, phonon Boltzmann transport with three-phonon scattering and randomly sampled four-phonon processes, after a fit of force constants to given forces (18 atoms, 490 three-phonon q-points): 3.4 min on 16 vCPUs (AMD EPYC).", "Together these used 5.4 vCPU-hours."]}}